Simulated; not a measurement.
{"formula": "ErAuSn", "space_group": "F-43m", "property": "phonon spectrum", "method": {"name": "harmonic phonons by finite displacements in r²SCAN", "program": "Our DFT code for the forces and phonopy 4.13 for the interpolation, with our own scripts for the force constants and sums", "known_error": "In our tests of r²SCAN on insulators without moments, the highest optical frequency at Γ, without any longitudinal shift, was typically 1.3% from the measured one (91 crystals) and the entropy at 298 K 1.2% (62), with nine in ten within about 6 and 4%, but one soft polar mode was 30% too low."}, "notes": ["The force constants are from frozen waves at 6 distinct wavevectors, on a superlattice that is at least 13 Å across.", "The sums over the modes are given whether or not the crystal survives to each temperature, and leave out anharmonicity and thermal expansion.", "The sums also lack the part of the 4f electrons that are held in the core.", "An instability between the calculated wavevectors could be missed, as could a weak one to a uniform strain.", "The Debye temperature is that of a Debye spectrum with the same mean frequency, and can lie far from the usual one, which rests on the sound waves.", "The dispersion's lines are in the reciprocal axes of the conventional cell, and run from Γ up to the wave that doubles the primitive cell. A point with * is interpolated, which is least sure for the lowest branches, and can make a real mode imaginary. Without the LO–TO splitting, its longitudinal modes may be too low at ζ = 0, and any interpolated point is less sure.", "Our tests of these vibrations against measurement had no crystal with a partly filled 4f shell in the core.", "The values leave out spin–orbit coupling.", "The remaining notes are on the crystal's structure and ground state.", "Er is calculated as trivalent, with its 4f electrons held in the core, so their moment and levels are left out. Its PAW file is pslibrary's, regenerated with an added f projector that was set by agreement with VASP.", "In an intermetallic compound, boride, carbide or silicide of a transition metal, the gap in r²SCAN can be too wide as well as too narrow.", "With spin–orbit coupling a gap in r²SCAN is usually too narrow, so it needn't be nearer the real one than the gap without.", "The ground state's values with spin–orbit coupling are our DFT code's without it, plus the changes that VASP finds in r²SCAN, since our DFT code can't add it with our PAW files that hold 4f electrons in the core."], "caution": "Some of these results are doubtful; see the notes after them.", "structure": {"cell": {"a": 6.639}, "sites": [["Er", "4a", 0, 0, 0], ["Au", "4c", 0.25, 0.25, 0.25], ["Sn", "4b", 0.5, 0.5, 0.5]], "relaxed_in": "r²SCAN", "starting_structure": "a measured one from the Crystallography Open Database"}, "values": {"has_imaginary_modes": false, "highest_frequency_cm-1": 160, "optical_frequencies_at_gamma_cm-1": [131, 131, 131, 139, 139, 139], "frequencies_at_zone_boundary_cm-1": {"L": [58, 58, 91, 118, 118, 131, 145, 145, 148], "X": [73, 73, 91, 100, 100, 101, 158, 158, 160]}, "dispersion_cm-1": {"(ζ, 0, 0)": {"ζ = 0": [0, 0, 0, 131, 131, 131, 139, 139, 139], "ζ = 1/4*": [26, 26, 45, 125, 125, 130, 138, 145, 145], "ζ = 1/2": [48, 48, 79, 116, 116, 117, 145, 152, 152], "ζ = 3/4*": [64, 64, 94, 103, 106, 106, 155, 156, 156], "ζ = 1": [73, 73, 91, 100, 100, 101, 158, 158, 160]}, "(ζ, ζ, 0)": {"ζ = 0": [0, 0, 0, 131, 131, 131, 139, 139, 139], "ζ = 1/4*": [32, 36, 63, 119, 124, 130, 139, 145, 148], "ζ = 1/2": [57, 64, 91, 102, 118, 131, 141, 145, 156], "ζ = 3/4*": [70, 74, 88, 94, 105, 121, 151, 153, 159], "ζ = 1": [73, 73, 91, 100, 100, 101, 158, 158, 160]}, "(ζ, ζ, ζ)": {"ζ = 0": [0, 0, 0, 131, 131, 131, 139, 139, 139], "ζ = 1/8*": [21, 21, 41, 125, 129, 129, 141, 141, 144], "ζ = 1/4*": [39, 39, 76, 118, 125, 125, 143, 143, 149], "ζ = 3/8*": [53, 53, 91, 121, 121, 122, 145, 145, 150], "ζ = 1/2": [58, 58, 91, 118, 118, 131, 145, 145, 148]}}, "density_of_states": {"bin_width_cm-1": 10, "percent_of_modes": [0, 0, 1, 1, 2, 6, 9, 5, 5, 9, 8, 10, 9, 4, 15, 17]}, "mean_frequency_cm-1": 111, "mean_frequency_by_element_cm-1": {"Er": 111, "Au": 95, "Sn": 127}, "debye_temperature_of_the_mean_frequency_K": 213, "widest_gap_cm-1": 0, "zero_point_energy_meV_per_atom": 20.6, "vibrational_free_energy_meV_per_atom": {"50 K": 20, "100 K": 13, "200 K": -14, "298 K": -52, "600 K": -215, "1000 K": -491}, "vibrational_entropy_J_per_K_mol_atoms": {"50 K": 6.3, "100 K": 17.6, "200 K": 32.9, "298 K": 42.5, "600 K": 59.7, "1000 K": 72.4}, "isochoric_heat_capacity_J_per_K_mol_atoms": {"50 K": 11.8, "100 K": 20.0, "200 K": 23.5, "298 K": 24.3, "600 K": 24.8, "1000 K": 24.9}, "isochoric_specific_heat_at_298_K_J_per_g_K": 0.151, "mean_on_site_force_constant_N_per_m": {"Er": 133, "Au": 118, "Sn": 119}, "rms_displacement_along_one_axis_at_298_K_Å": {"Er": 0.078, "Au": 0.083, "Sn": 0.077}, "rms_displacement_along_one_axis_at_0_K_Å": {"Er": 0.032, "Au": 0.033, "Sn": 0.035}}, "ground_state": {"method": "r²SCAN", "program": "our DFT code", "energy_above_hull_meV_per_atom": 0, "magnetic_order_without_4f_moments": "none"}, "notes_on_the_results": {"notes": ["With so small a gap the electrons are smeared by 0.15 eV, as a metal's are, which can put some of them across it.", "The band gap in r²SCAN is too small for Born charges, so the LO–TO splitting is left out near Γ, and the top of each band of modes may be too low. So may the highest frequency, and any gap between the bands may be too wide or not be real.", "The zone's boundary is listed only where a wave doubles the cell. The softest mode there has 59% of its kinetic energy on Au, 30% on Er and 11% on Sn, and moves the atoms mostly across the wavevector. Au moves furthest.", "The spectrum has no gap wider than 6 cm⁻¹."]}, "run_times": {"this_property": ["Our DFT code, r²SCAN single point (3 atoms, 12×12×12 k-mesh): 16 s on 4 vCPUs (AMD EPYC).", "Our DFT code, r²SCAN single point, 14 runs: from 12 s (3 atoms, 12×12×12 k-mesh) to 78 s (12 atoms, 432 k-points) on 16 vCPUs (AMD EPYC), summing to 11 min.", "phonopy, phonon spectrum and thermal properties from given force constants (3 atoms): 2 s on 4 vCPUs (AMD EPYC).", "phonopy, phonon density of states from given force constants (3 atoms): 2 s on 4 vCPUs (AMD EPYC).", "phonopy, phonon dispersion from given force constants (3 atoms): 2 s on 4 vCPUs (AMD EPYC).", "Together these used 3.0 vCPU-hours."]}}